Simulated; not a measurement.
{"formula": "La2MgSnO6", "space_group": "R-3", "property": "Mössbauer parameters", "of": {"nucleus": "119Sn"}, "method": {"name": "r²SCAN", "program": "dft", "known_error": "In our tests its isomer shifts missed 27 measured ones by 0.12 mm/s on average, and its splittings were typically a quarter off, and too large for tin(II)."}, "notes": ["The parameters are for atoms at rest. Velocities are for the γ ray of 23.87 keV. The splitting has the sign of eQVzz, for the excited level's tabulated quadrupole moment Q of −132 mb (Stone, IAEA, INDC(NDS)-0833, 2021).", "The isomer shift is against CaSnO₃ or SnO₂, from the density at the nucleus by a straight line that is fitted to the measured shifts of 27 sites. How well it ranks similar crystals hasn't been tested.", "Spin–orbit coupling is left out, which can move the gradients at and beside Sn. In our tests it moved some heavy elements' by next to nothing, and Bi's in Bi₂Se₃ by over half.", "The remaining notes are on the crystal's structure and ground state.", "The gap in r²SCAN is typically 20 to 30% too narrow, by our tests."], "caution": "The crystal's structure or ground state is in some doubt; see the notes after the results.", "values": {"sites": {"Sn": {"isomer_shift_mm_per_s": 0.1, "quadrupole_splitting_mm_per_s": -0.15, "Vzz_1e21_V_per_m2": 1.83, "asymmetry": 0, "Vzz_axis": "along c"}}}, "structure": {"cell": {"a": 5.707, "c": 13.712}, "sites": [["La", "6c", 0, 0, 0.2501], ["Mg", "3a", 0, 0, 0], ["Sn", "3b", 0, 0, 0.5], ["O", "18f", 0.0026, 0.419, 0.2504]], "relaxed_in": "r²SCAN", "starting_structure": "a calculated one from the Alexandria database"}, "ground_state": {"method": "r²SCAN", "program": "dft", "energy_above_hull_meV_per_atom": 15, "magnetic_order": "none"}, "notes_on_the_results": {"notes": ["By Löwdin's projections, Sn's valence shell holds 0.78 s and 1.56 p electrons, of which the p orbital along the axis of Vzz holds 0.53 electrons, and the two across it 0.52 each on average. These counts move charge from anions to cations, so they compare only between sites with like neighbours, and to about 0.03 electron. In our tests an imbalance of under 0.2 electron followed the gradient poorly. In a few test crystals an s electron was worth about +3.6 mm/s of shift, and a p electron −0.4.", "The remaining notes are on the crystal's structure and ground state.", "The crystal lies 15 meV per atom above another structure of this formula, one from the Materials Project in space group P2_1/c."]}, "run_times": {"this_property": ["r²SCAN single point with electric field gradients (10 atoms, 7×7×7 k-mesh): 10 s on 4 vCPUs (AMD EPYC).", "r²SCAN single point (10 atoms, 7×7×7 k-mesh): 14 s on 4 vCPUs (AMD EPYC).", "Together these used 96 vCPU-seconds."]}}